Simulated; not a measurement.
{"formula": "Ca2(O2)Br2", "space_group": "C2/m", "property": "one free layer's structure and bands, and the energy to peel it off the crystal", "method": {"name": "r²SCAN+rVV10, with HSE06 for the gap that is marked so", "program": "dft", "known_error": "In our tests its exfoliation energies lay within the wide scatter of measurements for three crystals and 35% under the one measurement for a fourth, the gaps of 11 monolayers were on average a fifth narrower than tunnelling spectra give on a substrate (which itself narrows them), and the ionisation energies of three dichalcogenides were within 0.15 eV of the usual values on a substrate, so that with the narrow gaps their affinities came out 0.4 to 0.6 eV too large, while wide-gap BN's ionisation energy was 1.5 eV too small. Those tests were all without HSE06."}, "notes": ["Here k is in the reciprocal vectors of the layer's cell.", "The layer's values leave out spin–orbit coupling.", "The shortest contact between the crystal's layers is Br–Br.", "The layer was relaxed with about 14 Å of vacuum between its images, keeping its symmetry, and wasn't tested for distortions or unstable vibrations. Its cell is converged to about 0.3% by its stress, with any steps made between relaxations in fixed cells.", "The space group and the ground state are the bulk crystal's, as are the sizes of the errors in the later notes, though their warnings about the method hold for the layer too.", "The remaining notes are on the crystal's structure and ground state.", "The gap in r²SCAN+rVV10 is typically 20 to 30% too narrow, by our tests."], "caution": "Some of these results are doubtful; see the notes after them.", "values": {"exfoliation_energy_meV_per_Å2": 12.1, "exfoliation_energy_meV_per_atom": 28, "layer_band_gap_eV": 3.36, "layer_gap_is_direct": false, "layer_least_direct_gap_eV": 3.55, "layer_valence_top_at": "Γ", "layer_conduction_bottom_at": "a point near k = (0.26, 0.26)", "layer_band_gap_hse06_eV": 4.56, "layer_ionisation_energy_eV": 7.77, "layer_electron_affinity_eV": 4.42, "layer_magnetic_order": "none", "layer_thickness_between_outermost_nuclei_Å": 6.08, "layer_strain_when_freed_percent": {"least": -0.6, "greatest": 0.3}, "layer_spacing_in_the_crystal_Å": 9.2, "shortest_contact_between_layers_Å": 3.88}, "structure": {"free_layer": {"layer_group_in_its_standard_setting": "c2/m11", "cell": {"a": 3.85, "b": 3.85, "gamma": 110.22}, "columns": ["element", "x", "y", "height_Å"], "atoms": [["Ca", 0.7823, 0.2177, -1.411], ["Ca", 0.2177, 0.7823, 1.411], ["O", 0.3302, 0.3302, 0.0], ["O", 0.6698, 0.6698, 0.0], ["Br", 0.1636, 0.8364, -3.039], ["Br", 0.8364, 0.1636, 3.039]], "relaxed_in": "r²SCAN+rVV10"}, "bulk_crystal": {"cell": {"a": 6.297, "b": 4.429, "c": 9.214, "beta": 93.32}, "sites": [["Ca", "4i", 0.2044, 0, 0.847], ["O", "4g", 0, 0.3312, 0], ["Br", "4i", 0.1941, 0, 0.3289]], "relaxed_in": "r²SCAN+rVV10", "starting_structure": "a calculated one from the Alexandria database"}}, "ground_state": {"method": "r²SCAN+rVV10", "program": "dft", "energy_above_hull_meV_per_atom": 33, "magnetic_order": "none"}, "notes_on_the_results": {"notes": ["Where the edges lie is less sure than the gap, since other valleys may come close.", "In HSE06, by the DFT code, at the same positions and without spin–orbit coupling, the layer's gap is 4.56 eV, indirect by 0.42 eV. The crystal's gap in HSE06 is 4.54 eV."]}, "run_times": {"this_property": ["r²SCAN+rVV10 single point, 7 runs (6 atoms): from 7 s to 11 s (both of those: 108 k-points) on 4 vCPUs (Intel Xeon), summing to 59 s.", "r²SCAN+rVV10 relaxation in a fixed cell, 4 runs (6 atoms, 36 k-points, cell with vacuum): from 12 s (3 steps) to 16 s (4 steps) on 4 vCPUs (Intel Xeon), summing to 57 s.", "r²SCAN+rVV10 single point with band energies, 2 runs (6 atoms, 36 k-points, cell with vacuum): 10 s (bands at 21 k-points) and 24 s (bands at 74 k-points) on 4 vCPUs (Intel Xeon).", "HSE06 single point with band energies, 2 runs (6 atoms): 12 s (42 k-points, bands at 4 k-points) and 15 s (21 k-points, bands at 5 k-points, cell with vacuum) on 16 vCPUs (Intel Xeon).", "Together these used 17 vCPU-minutes."]}}